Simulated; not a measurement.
{"formula": "Pd6BiSb", "space_group": "P4/mmm", "property": "electric field gradients and quadrupole couplings", "method": {"name": "r²SCAN", "program": "our DFT code", "known_error": "In our tests on 74 crystals, 83 quadrupole couplings of various elements lay typically 10% from the measured ones, and within 25% four times in five, though small ones can be far off."}, "notes": ["The gradients are for atoms at rest. Vzz is the tensor's principal value of largest size. A coupling is the size of eQVzz/h, for the isotope's tabulated quadrupole moment Q (Stone, IAEA, INDC(NDS)-0833, 2021, and for Bi arXiv:2503.19488). A site's number counts its element's sites in the structure's order. The gradients are calculated with harder PAW data than usual, which can change the gradients at elements other than Bi by about a tenth.", "Spin–orbit coupling is left out, which can move the gradients at and beside Bi and Sb. In our tests it moved some heavy elements' by next to nothing, and Bi's in Bi₂Se₃ by over half."], "caution": "Some of these results are doubtful; see the notes after them.", "values": {"sites": {"Pd1": {"Vzz_1e21_V_per_m2": -8.16, "asymmetry": 0.36, "isotope": "105Pd", "quadrupole_coupling_size_MHz": 130, "highest_NQR_line_MHz": 38.1}, "Pd2": {"Vzz_1e21_V_per_m2": -8.17, "asymmetry": 0.02, "isotope": "105Pd", "quadrupole_coupling_size_MHz": 130, "highest_NQR_line_MHz": 39.1}, "Bi": {"Vzz_1e21_V_per_m2": 3.01, "asymmetry": 0.0, "Vzz_axis": "along c", "isotope": "209Bi", "quadrupole_coupling_size_MHz": 30.8, "highest_NQR_line_MHz": 5.13}, "Sb": {"Vzz_1e21_V_per_m2": -1.58, "asymmetry": 0.0, "isotope": "121Sb", "quadrupole_coupling_size_MHz": 20.7, "highest_NQR_line_MHz": 6.21}}}, "structure": {"cell": {"a": 5.764, "c": 4.042}, "sites": [["Pd", "2e", 0, 0.5, 0.5], ["Pd", "4j", 0.2561, 0.2561, 0], ["Bi", "1b", 0, 0, 0.5], ["Sb", "1d", 0.5, 0.5, 0.5]], "relaxed_in": "r²SCAN", "starting_structure": "a calculated one from the Alexandria database"}, "ground_state": {"method": "r²SCAN", "program": "our DFT code", "energy_above_hull_meV_per_atom": 55, "magnetic_order": "none"}, "notes_on_the_results": {"notes": ["By Löwdin's projections, Bi's p orbital along the axis of Vzz holds 1.01 electrons, and the two across it 1.02 each on average. These counts move charge from anions to cations, so they compare only between sites with like neighbours, and to about 0.03 electron. In our tests an imbalance of under 0.2 electron followed the gradient poorly.", "The gradient at Pd1 and Pd2 is what is left of large parts that cancel. In our repeats of gradients over 0.3 × 10²¹ V/m² that passed our other checks, our DFT code's and VASP's sizes differed by over a quarter at 3 of 36 sites of Pd and 12 of 55 of Pt.", "At Pd1, Pd2 and Sb, a coarser mesh of k-points may change the gradient by up to a quarter, or by 0.04 × 10²¹ V/m² where it is small."]}, "run_times": {"this_property": ["Our DFT code, r²SCAN single point with electric field gradients (8 atoms, 2,744 k-points, 800 eV cutoff): 66 s on 16 vCPUs (Intel Xeon).", "Our DFT code, r²SCAN single point with electric field gradients (8 atoms, 1,408 k-points, 800 eV cutoff): 2.0 min on 4 vCPUs (Intel Xeon).", "Our DFT code, r²SCAN single point (8 atoms, 648 k-points): 37 s on 4 vCPUs (Intel Xeon).", "Together these used 28 vCPU-minutes."]}}